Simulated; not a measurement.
{"formula": "BaAg3Si2", "space_group": "C2/m", "property": "orbital make-up of the electronic states", "method": {"name": "r²SCAN, with Löwdin's projections of the states", "program": "our DFT code", "known_error": "In our tests on 61 crystals, our DFT code and VASP agreed within 0.05 eV on a centre and 1 point on a share nine times in ten, but another choice of orbitals often changes a share by 10 to 60% of itself, and typically moves a centre by 0.1 eV, or by 0.3 for an early metal's d and 0.7 for a metal's p."}, "notes": ["Our DFT code projects the states on free atoms' orbitals, made orthogonal by Löwdin's method, and our own script averages over energy, so counts and shares are approximate.", "A shell's centre is the mean energy of the middle 80% of its filled states, over all its element's atoms, and its marks are the means around their 10% and 90% points. Its count includes its share of the bonds, so a formally empty shell has one too.", "Energies are from the Fermi level, and states are counted down to −12 eV, or −17 for Ba 5p and Si 3p. A shell may have gaps between its marks, so its centre is a mean and needn't be a level. Weight in a distant band can pull a mark far out, and the centre too.", "Densities of states are of both spins, and are converged to about 5%, except beside narrow peaks and in dips. Those at the Fermi level are averaged over about 0.1 eV, so beside a steep edge they take in its tail.", "The rest of the states lies in shells that aren't named, such as most elements' outer s, or in no orbital, as between the atoms. Most metals' empty p shells aren't projected on, so their neighbours' counts and shares take in part of that weight.", "The empty d shell of Ba is projected on for the shares, and not for the counts.", "The d shell of Ba is wide enough to take in part of the neighbours' states, so its weight at the Fermi level can be too high.", "These states are calculated without spin–orbit coupling, which would split Ba 5p."], "values": {"filled_shells": {"Ba 5p": {"electrons_per_atom": 6.0, "centre_eV": -13.43, "lower_mark_eV": -13.7, "upper_mark_eV": -12.7}, "Ag 4d": {"electrons_per_atom": 9.8, "centre_eV": -5.08, "lower_mark_eV": -6.1, "upper_mark_eV": -4.0}, "Si 3p": {"electrons_per_atom": 3.5, "centre_eV": -2.62, "lower_mark_eV": -6.4, "upper_mark_eV": -0.4}}, "states_at_the_fermi_level_per_eV_per_atom": 0.48, "mean_states_per_eV_per_atom_in_ranges_from_the_fermi_level": {"−1.5 to 0 eV": 0.47, "−0.3 to 0 eV": 0.42, "0 to 0.3 eV": 0.45, "0 to 1.5 eV": 0.28}, "shares_at_the_fermi_level_percent": {"Si 3p": 53, "Ba 5d": 20, "Ag 4d": 11, "the rest": 16}, "states_at_the_fermi_level_per_eV_per_atom_of_its_element": {"Ba 5d": 0.59, "Ag 4d": 0.11, "Si 3p": 0.77}}, "structure": {"cell": {"a": 16.373, "b": 4.378, "c": 7.824, "beta": 113.06}, "sites": [["Ba", "4i", 0.1571, 0, 0.0743], ["Ag", "4i", 0.0354, 0, 0.3537], ["Ag", "4i", 0.3191, 0, 0.5627], ["Ag", "4i", 0.4065, 0, 0.3202], ["Si", "4i", 0.1805, 0, 0.6471], ["Si", "4i", 0.4838, 0, 0.8412]], "relaxed_in": "r²SCAN", "starting_structure": "a calculated one from the Alexandria database"}, "ground_state": {"method": "r²SCAN", "program": "our DFT code", "energy_above_hull_meV_per_atom": 92, "magnetic_order": "none"}, "notes_on_the_results": {"notes": ["Within 1.5 eV of the Fermi level the density of states, per eV and atom and averaged over about 0.1 eV, is highest (0.59) at −1.35 eV. It stays above half of that from −2.48 to +0.42 eV, which reaches beyond those 1.5 eV. Within 1.5 eV of the Fermi level it is lowest (0.18) at +0.85 eV."]}, "run_times": {"this_property": ["Our DFT code, r²SCAN single point with density of states, 2 runs (12 atoms, 405 k-points, 2,304-point k-mesh for the density of states): 78 to 98 s each on 16 vCPUs (AMD EPYC).", "Of these, the runs added for the analysis of the shells (methods run: r²SCAN) used 26 vCPU-minutes.", "Of these, the runs added for the analysis of the Fermi level (methods run: r²SCAN) used 21 vCPU-minutes.", "A calculation may also rest on runs that weren't added for it."]}}